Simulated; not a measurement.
{"formula": "MnV2Br6", "space_group": "C2/m", "property": "effective masses", "method": {"name": "r²SCAN+U+rVV10 without spin–orbit coupling or phonons, as the bare bands' conductivity masses, averaged over each edge's carriers at 300 K", "program": "The DFT code and BoltzTraP2 26.3.1"}, "notes": ["A carrier's mass is the harmonic mean over directions.", "The distance to the next band is the least at one k-point, among the states within 0.1 eV of the edge.", "The moments are held in their order, which a real crystal may have lost at 300 K. Another order, even of nearly the same energy, can halve or double a heavy mass.", "Values are capped at 50 mₑ. A heavier mass is only rough, and the interpolation's noise can make it far too light.", "These masses can depend strongly on the U, and with the same U two codes differed by a quarter in one of our tests. Real carriers in such a crystal may hop as small polarons, which are left out.", "The remaining notes are on the crystal's structure and ground state.", "In our tests on five chlorides and bromides, the gap in r²SCAN with a U was up to 1.5 eV too narrow.", "r²SCAN+U+rVV10 can choose the wrong magnetic order, or give one to a crystal that really has none."], "caution": "Some of these results are doubtful; see the notes after them.", "values": {"electron_mass_mₑ": 2.0, "electron_masses_by_direction_mₑ": {"along b": 0.68, "along a": 22, "normal to the ab plane": "over 50"}, "electron_mass_within_layers_mₑ": 1.4, "electron_density_of_states_mass_mₑ": 3.6, "effective_density_of_conduction_states_at_300_K_per_cm3": 1.7e+20, "distance_to_the_next_conduction_band_of_its_spin_eV": 0.1, "hole_mass_mₑ": 7.0, "hole_masses_by_direction_mₑ": {"along b": 3.2, "along a": 9.3, "normal to the ab plane": "over 50"}, "hole_mass_within_layers_mₑ": 5.8, "hole_density_of_states_mass_mₑ": 4.9, "effective_density_of_valence_states_at_300_K_per_cm3": 2.7e+20, "distance_to_the_next_valence_band_of_its_spin_eV": 0.04}, "structure": {"cell": {"a": 14.03, "b": 3.826, "c": 9.072, "beta": 105.92}, "sites": [["Mn", "2a", 0, 0, 0], ["V", "4i", 0.3322, 0, 0.6649], ["Br", "4i", 0.0328, 0, 0.3064], ["Br", "4i", 0.3025, 0, 0.364], ["Br", "4i", 0.3614, 0, 0.9665]], "relaxed_in": "r²SCAN+U+rVV10 (U = 1.7 eV on Mn and 1 eV on V)", "starting_structure": "a calculated one from the Alexandria database"}, "ground_state": {"method": "r²SCAN+U+rVV10", "program": "dft", "energy_above_hull_meV_per_atom": 0, "magnetic_order": "antiferromagnetic"}, "notes_on_the_results": {"notes": ["Electrons: 0.68 mₑ along b, 21.7 along a and over 2200 normal to the ab plane, with a harmonic mean of 1.98. Within the layers the mass runs from 0.68 mₑ along b to 98 at 25° from [101], with a harmonic mean of 1.35, or 1.34 with the heavier counted as 50. Their density-of-states mass, with all bands and valleys, is 3.56 mₑ. At the edge's own wavevector, the next band of its spin lies 0.38 eV higher. Among the states within 0.1 eV of the edge, that vertical distance falls to about 0.10 eV.", "Holes: 3.17 mₑ along b, 9.26 along a and 190 normal to the ab plane, with a harmonic mean of 6.99. Within the layers the mass runs from 3.17 mₑ along b to 35.8 at 25° from [101], with a harmonic mean of 5.82. Their density-of-states mass, with all bands and valleys, is 4.87 mₑ. At the edge's own wavevector, the next band of its spin lies 0.14 eV lower. Among the states within 0.1 eV of the edge, that vertical distance falls to about 0.04 eV.", "The magnetic cell is twice as large as the crystal's primitive cell. That folds the bands, so the next band can be the same one, brought from another wavevector."], "on_the_method": {"known_error": "We have no test on magnets or on bands as narrow as its holes', whose masses depend strongly on the functional and the U, and whose real carriers often hop as small polarons."}}, "run_times": {"this_property": ["r²SCAN+U+rVV10 single point with band energies, 5 runs (18 atoms, 90 k-points, spin-polarised): from 31 s (bands at 43 k-points) to 2.4 min (bands at 320 k-points) on 16 vCPUs (Intel Xeon), summing to 8.5 min.", "BoltzTraP2, band interpolation and Boltzmann transport (18 atoms, 22 bands, 462 irreducible k-points): 8 s on 4 vCPUs (AMD EPYC).", "Together these used 2.3 vCPU-hours."]}}